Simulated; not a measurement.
{"formula": "B6As", "space_group": "R-3m", "property": "point defect", "of": {"defect": "Te on As's site"}, "method": {"name": "r²SCAN supercell at one k-point, searched from several starting structures in PBEsol, corrected for its size, and set against HSE06's band edges", "program": "VASP 6.6.1, with our DFT code for the band edges and the permittivity, and pydefect 0.10.1 for the correction", "known_error": "Twenty donors' levels were 0.15 eV from measured ones on average, but the seven deeper than 0.1 eV were 0.4 off and the worst 1.4; formation energies were 0.5 eV off for Schottky and Frenkel pairs, nearly all in halides, and a like calculation of neutral oxygen vacancies was 0.8 eV off."}, "notes": ["Charges from +1 to −1 were calculated, in a supercell of 112 atoms whose images lie 10.6 Å apart. There, at one mean-value k-point, away from Γ, VASP relaxed nine defect structures with PBEsol, and then, with r²SCAN, the best at each charge that the defect held. A relaxation stops, often at its first step in the second functional, once it is predicted to gain under 4 meV more in the first or 8 meV in the second, and that gain is counted. One that runs out of steps may have up to 50 meV left. The size correction (after Kumagai and Oba) uses a static permittivity of 7.5 to 8.2 by axis.", "The remaining notes are on the crystal's structure and ground state.", "The gap in r²SCAN is typically 20 to 30% too narrow, by our tests."], "caution": "Some of these results are doubtful; see the notes after them.", "structure": {"cell": {"a": 6.132, "c": 11.896}, "sites": [["B", "18h", 0.1033, 0.8967, 0.3816], ["B", "18h", 0.1503, 0.8497, 0.5279], ["As", "6c", 0, 0, 0.1004]], "relaxed_in": "r²SCAN", "starting_structure": "a calculated one from the Materials Project"}, "values": {"host_band_gap_eV": 3.4, "stable_charges": [1, 0], "further_charges_may_be_stable": true, "transition_levels": [{"charges": "+1/0", "above_valence_band_eV": 2.79, "below_conduction_band_eV": 0.61}], "formation_energy_with_fermi_level_at_valence_band_top_eV": {"+1": -0.97, "0": 1.83, "-1": 5.59}, "formation_energy_with_fermi_level_in_mid_gap_eV": 0.74, "growth_for_these_energies": {"favours_the_defect": "most", "chemical_potentials_from_elements_at_0_K_eV": {"Te": 0.0, "As": -1.47}, "in_equilibrium_with": ["elemental B", "elemental Te"]}, "unpaired_electrons": {"+1": 0, "0": 1}, "capture_of_a_carrier": {"charge_before": 0, "captures": "hole", "zero_phonon_line_eV": 2.8, "relaxation_energy_eV": 0.27, "mean_phonon_energy_meV": 44, "huang_rhys_factor": 6.2, "classical_barrier_to_nonradiative_capture_eV": 5.87, "emission_peak_if_radiative_eV": 2.52, "emission_width_at_300_K_eV": 0.31}}, "ground_state": {"method": "r²SCAN", "program": "our DFT code", "energy_above_hull_meV_per_atom": 0, "magnetic_order": "none"}, "notes_on_the_results": {"notes": ["Aligned by the mean electrostatic potential, HSE06's valence-band top lies 0.34 eV below r²SCAN's, and its conduction-band bottom 0.18 eV above r²SCAN's, whose gap is 2.88 eV with the supercell's settings. Unless it is said below, a deep level stays put while those edges move, so its depth changes by that edge's shift.", "No negative state was found to be stable in the gap (though the crossing (0/−1) lies only 0.36 eV inside the conduction band).", "At a charge of +1, it has 3 B at 2.11 Å and 1 As at 2.53 Å, where As had 3 B at 2.00 Å and 1 As at 2.39 Å. At a charge of 0, with one unpaired electron and 61% of the atoms' spin on one As and one Te, it has 3 B at 2.10 Å, where As had 3 B at 2.00 Å and 1 As at 2.39 Å (of which 1 As is now 2.74 Å away).", "At a charge of 0 the defect can capture a hole from the valence-band top, which frees 2.80 eV. The atoms then move, by 1.6 amu^½ Å in mass-weighted distance, and give 0.27 eV to phonons, so the emission peaks at 2.52 eV. By the forces that set off that motion, the phonons' mean energy is 44 meV, and so the Huang–Rhys factor is 6.2. That makes the band 0.26 eV wide at half its height in the cold, and 0.31 eV at 300 K. The two states' parabolas cross 5.9 eV up, which is the classical barrier to capture without light. Any error in HSE06's gap passes into these energies. Stiff modes rule the phonons' mean energy, so the Huang–Rhys factor is a lower bound. In our tests in GaN, this method's emission peaks were 0.15 to 0.9 eV too low.", "At a charge of −1 the extra electrons spread widely from each of the search's usual starting structures that settled in PBEsol, whose conduction band lies too low. So four distorted starting structures were relaxed again at a k-point where that band lies 0.26 eV higher. None gave a settled structure with those electrons localised in the gap. A DX centre isn't ruled out.", "With the Fermi level less than 0.97 eV above the valence-band top its energy is below zero, so it would form until it had pushed the Fermi level back.", "At a charge of −1, where it isn't stable, the last carriers may be the band's own, which only so small a cell holds near the defect. Only the nearest neighbours are listed, so longer bonds may be left out. HSE06 often makes so wide a gap too narrow, by a few tenths of an eV or, in the widest, by over 2 eV, so levels may lie further from one edge or both than is given, and one just inside the true gap may be missed. The edges' error also passes into the formation energies of charged states, and of those with a shallow or localised carrier."]}, "run_times": {"this_property": ["Our DFT code, r²SCAN single point (14 atoms, 80 k-points): 4 s on 4 vCPUs (AMD EPYC 9R14).", "Our DFT code, HSE06 single point with band energies (14 atoms, 80 k-points, bands at 5 k-points): 41 s on 16 vCPUs (AMD EPYC).", "Our DFT code, r²SCAN single point with band energies (14 atoms, 175 k-points, bands at 4 k-points): 8 s on 4 vCPUs (AMD EPYC).", "Our DFT code, r²SCAN DFPT Γ-point phonons, permittivity and Born charges with their ground state (14 atoms, 5×5×5 k-mesh, further k-points of its own for the field's response): 18 s on 16 vCPUs (AMD EPYC).", "pydefect, finite-size charge corrections, 10 runs: 2 to 3 s each on 4 vCPUs, summing to 23 s.", "Its runs, timed or not, include those on the perfect crystal, and any on an element, but not those behind its hull of competing phases."]}}